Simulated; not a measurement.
{"title": "The resistivity that dilute N adds to Hf2Si", "method": "Plane-wave PAW DFT in our DFT code, at 570 eV with a Fermi–Dirac smearing of 0.1 eV. In a small cell of 96 sites, r²SCAN relaxed each defect from one or more shaken starts with no symmetry, and the lowest end was searched for lower electronic and magnetic states in each functional but LAK, which is run without spin, and only where r²SCAN finds no moment. A moment that gains under 0.01 eV is dropped. That form, and up to two within 0.2 eV of it, were then relaxed with their symmetry held in a large cell of 192 sites at the crystal's own lattice, which chose between them. The resistivity is that of a lone defect in the infinite metal, to all orders in the large cell's self-consistent potential (on 3×3×3 k-points), and is averaged over its equivalent sites and orientations. One at.% is one defect for each 100 of the crystal's atoms. PBEsol, RPBE and LAK take the same structure, scaled to their own volume of the crystal. It's the cold, dilute limit, with no phonons, clusters or Kondo effect, and with no spin–orbit coupling unless that is named.", "our tests": "In our r²SCAN tests on about ten symmetric defects in six good metals, a denser mesh or a smearing of 0.04 eV changed the resistivity by at most 2%, and a cell of half the size by at most 4% (or 5% for one very weak scatterer). On 28 impurities' places, about twice as many fresh starts of the same kinds found nothing lower by more than about 0.01 eV, but other kinds of start often did. The functionals' spread is no bound on the error. Every guest between the sites also had a separate search, which began with it in a host atom's place. That found a lower form for about one in twelve, all in compounds, and their records give that form or tell of it. About half of all the guests between the sites also had a wider search in VASP, which led to a form lower than ours for about 4% of them, so some of the rest probably have one too. Where H, B, C, N, O, F, P, S, Cl or Ar stands for a host atom, it was also searched from farther off that site. That found a lower form or pair at about one site in five, as their records say. Other guests had that search only in a few roomy hosts. About 600 of the searched sites also had a wider search in VASP, which led to a still lower form or pair at about 4% of them, so some of the rest probably have one too.", "lab check": "This method passed its lab check on elemental metals. The main method differed from the measured residual resistivities of 67 solutes and vacancies, in 12 elemental metals, by 30% on average, where our limit for passing is 35%. The 6 vacancies were off by a factor of 1.6 on average (5 too high), and the 12 solutes in cobalt by a factor of 1.6 on average (11 too low). The worst was a magnetic solute, too low by a factor of 4.9 in r²SCAN, but within a quarter in three other functionals. The main method differed from 6 less certain values, among them Ru's only two, by a factor of 2.3 on average. We found no measurement for Rh, Ir or a compound.", "host": {"formula": "Hf2Si", "structure": "CuAl2 type", "space group": "I4/mcm (140)", "a, b and c in r²SCAN, Å": [6.556, 6.556, 5.174]}, "defects": [{"defect": "N between the sites", "the added resistivity in the dilute limit, in µΩ·cm per at.%, as a mean over directions": {"r²SCAN": 64.2, "PBEsol": 55.0, "RPBE": 61.7, "LAK": 63.8}, "the methods' range, as % of their mean": 15, "that resistivity along each axis, in r²SCAN": {"a": 82.9, "c": 27.0}, "that resistivity from the small cell, in r²SCAN": {"relaxed": 64.6, "relaxed, with spin–orbit coupling": 66.6}, "the relaxed defect, in r²SCAN": {"nearest atoms' distances from it, Å (and those of their sites in the perfect crystal)": ["4 Hf at 2.04 (1.95)"], "largest move of a host atom, Å": 0.09, "swelling of the crystal at a fixed number of sites, Å³, from the stress": 9.3}, "search": {"starts": 7, "of which ended in this form": 5, "next lowest ends, in r²SCAN": [{"eV higher, in the small cell": 0.49, "nearest atoms": {"Hf": 5}, "shortest distance, Å": 2.04}]}}, {"defect": "N bound to a vacancy on the Hf site", "the added resistivity in the dilute limit, in µΩ·cm per at.%, as a mean over directions": {"r²SCAN": 80.2, "PBEsol": 72.5, "RPBE": 77.2, "LAK": 87.9}, "the methods' range, as % of their mean": 19, "that resistivity along each axis, in r²SCAN": {"a": 105.0, "c": 31.2}, "that resistivity from the small cell, in r²SCAN": {"relaxed": 80.4, "with the host's atoms left on their sites": 83.3, "relaxed, with spin–orbit coupling": 86.5}, "the relaxed defect, in r²SCAN": {"nearest atoms' distances from it, Å (and those of their sites in the perfect crystal)": ["1 Hf at 2.02 (2.16)", "2 Hf at 2.03 (1.94)"], "largest move of a host atom, Å": 0.19, "distance from the site's middle, Å": 1.79, "swelling of the crystal at a fixed number of sites, Å³, from the stress": 2.5}, "search": {"starts": 6, "of which ended in this form": 4, "next lowest ends, in r²SCAN": [{"eV higher, in the small cell": 0.71, "nearest atoms": {"Si": 1, "Hf": 3}, "shortest distance, Å": 1.83}]}}, {"defect": "N bound to a vacancy on the Si site", "the added resistivity in the dilute limit, in µΩ·cm per at.%, as a mean over directions": {"r²SCAN": 14.4, "PBEsol": 12.1, "RPBE": 14.2, "LAK": 16.0}, "the methods' range, as % of their mean": 28, "that resistivity along each axis, in r²SCAN": {"a": 16.7, "c": 9.82}, "that resistivity from the small cell, in r²SCAN": {"relaxed": 14.7, "with the host's atoms left on their sites": 11.5, "relaxed, with spin–orbit coupling": 15.2}, "the relaxed defect, in r²SCAN": {"nearest atoms' distances from it, Å (and those of their sites in the perfect crystal)": ["1 Si at 1.97 (1.88)", "4 Hf at 2.42 (2.54)"], "largest move of a host atom, Å": 0.12, "distance from the site's middle, Å": 0.7, "swelling of the crystal at a fixed number of sites, Å³, from the stress": -8.9}, "search": {"starts": 6, "of which ended in this form": 4, "next lowest ends, in r²SCAN": [{"eV higher, in the large cell": 0.18, "nearest atoms": {"Hf": 8, "Si": 2}, "shortest distance, Å": 2.45}]}}], "where it sits": {"about": "Each place's energy over the lowest one's, in eV, with any host atom that it replaces returned to the crystal. Vibrations are left out, and this doesn't say how much dissolves. The energies depend on the host's chemical potentials, and are given at the two outer bounds, where one of its own point defects costs nothing. A compound that forms a second phase first can stop an eV or more short of either. A functional is left out if those defects lack it, or if in it they would form by themselves. A place that is lowest at both bounds is lowest at any composition, and otherwise these don't settle it.", "at the bound that is rich in Hf": {"between the sites": {"r²SCAN": 0.36, "PBEsol": 0.38, "RPBE": 0.29}, "bound to a vacancy on the Hf site": {"r²SCAN": 5.22, "PBEsol": 5.12, "RPBE": 4.66}, "bound to a vacancy on the Si site": {"r²SCAN": 0.0, "PBEsol": 0.0, "RPBE": 0.0}}, "at the bound that is rich in Si": {"between the sites": {"r²SCAN": 0.0, "PBEsol": 0.0, "RPBE": 0.0}, "bound to a vacancy on the Hf site": {"r²SCAN": 2.64, "PBEsol": 2.72, "RPBE": 2.34}, "bound to a vacancy on the Si site": {"r²SCAN": 4.07, "PBEsol": 3.66, "RPBE": 3.76}}, "halfway between those": {"between the sites": {"r²SCAN": 0.0, "PBEsol": 0.0, "RPBE": 0.0}, "bound to a vacancy on the Hf site": {"r²SCAN": 3.75, "PBEsol": 3.73, "RPBE": 3.35}, "bound to a vacancy on the Si site": {"r²SCAN": 1.85, "PBEsol": 1.64, "RPBE": 1.74}}}, "series": ["The resistivity of N between the sites in conductors for wiring", "The resistivity of foreign atoms between the sites of Hf2Si", "The resistivity of N in place of an atom in conductors for wiring", "The resistivity of foreign atoms on the Hf site of Hf2Si", "The resistivity of foreign atoms on the Si site of Hf2Si"], "structures, in r²SCAN": {"crystal": {"primitive vectors, Å": [[0.0, 0.0, -5.1742], [3.278, -3.278, -2.5871], [-3.278, -3.278, 2.5871]], "atoms, Å": ["Hf 1.0281 -4.3061 -2.5871", "Hf -1.0281 -4.3061 0", "Hf -1.0281 -2.2499 -2.5871", "Hf 1.0281 -2.2499 -5.1742", "Si 0 0 -1.2936", "Si 0 0 -3.8807"], "supercell, in primitive vectors": [[4, -2, 2], [2, -2, -2], [2, 2, 2]]}, "N between the sites": {"place in the crystal, Å": [0.0, -3.278, 1.294], "nearest atoms, from there": ["N 0 0 0", "Hf -1.078 -1.078 -1.357", "Hf 1.078 -1.078 1.357", "Hf -1.078 1.078 1.357", "Hf 1.078 1.078 -1.357", "Si 0 -3.309 0", "Si 0 3.309 0", "Si -3.309 0 0", "Si 3.309 0 0", "Hf -2.281 -2.281 1.319", "Hf -2.281 2.281 -1.319", "Hf 2.281 -2.281 -1.319", "Hf 2.281 2.281 1.319", "Hf 1.031 -1.031 -3.87", "Hf -1.031 1.031 -3.87", "Hf 1.031 1.031 3.87", "Hf -1.031 -1.031 3.87", "Si -0.003 3.297 -2.595", "Si -0.003 -3.297 2.595", "Si 0.003 -3.297 -2.595", "Si 0.003 3.297 2.595", "Si -3.297 -0.003 2.595", "Si -3.297 0.003 -2.595", "Si 3.297 -0.003 -2.595", "Si 3.297 0.003 2.595"]}, "N bound to a vacancy on the Hf site": {"place in the crystal, Å": [1.028, -4.306, -2.587], "nearest atoms, from there": ["N -0.853 0.853 1.323", "Hf -1.924 1.924 -0.017", "Si -1.039 -2.216 -1.27", "Si 2.216 1.039 -1.27", "Si -1.052 -2.33 1.28", "Si 2.33 1.052 1.28", "Hf 1.143 -1.143 2.498", "Hf 1.187 -1.187 -2.559", "Hf 0.002 2.074 -2.651", "Hf -2.074 -0.002 -2.651", "Hf -2.089 -0.067 2.641", "Hf 0.067 2.089 2.641", "Hf 1.214 -3.301 0.003", "Hf 3.301 -1.214 0.003", "Hf 1.255 3.306 -0.021", "Hf -3.306 -1.255 -0.021", "Si -1.02 4.288 -1.286", "Si -4.288 1.02 -1.286", "Si -1.02 4.297 1.287", "Si -4.297 1.02 1.287", "Si -1.036 -2.259 -3.883", "Si 2.259 1.036 -3.883", "Si -1.029 -2.266 3.887", "Si 2.266 1.029 3.887", "Hf -2.071 -4.515 -0.011", "Hf 4.515 2.071 -0.011", "Hf 0.001 -0.001 -5.15"]}, "N bound to a vacancy on the Si site": {"place in the crystal, Å": [0.0, 0.0, -1.294], "nearest atoms, from there": ["N 0 0 0.705", "Si 0 0 -2.655", "Si 0 0 2.673", "Hf -0.996 2.134 1.281", "Hf 0.996 -2.134 1.281", "Hf -2.134 -0.996 1.281", "Hf 2.134 0.996 1.281", "Hf -1.018 -2.203 -1.315", "Hf 1.018 2.203 -1.315", "Hf 2.203 -1.018 -1.315", "Hf -2.203 1.018 -1.315", "Hf 1.012 -4.277 -1.289", "Hf -1.012 4.277 -1.289", "Hf -4.277 -1.012 -1.289", "Hf 4.277 1.012 -1.289", "Hf -1.01 -4.276 1.297", "Hf 1.01 4.276 1.297", "Hf -4.276 1.01 1.297", "Hf 4.276 -1.01 1.297", "Si -3.254 3.254 0.006", "Si -3.254 -3.254 0.006", "Si 3.254 -3.254 0.006", "Si 3.254 3.254 0.006", "Hf 1.023 2.245 3.891", "Hf -2.245 1.023 3.891", "Hf -1.023 -2.245 3.891", "Hf 2.245 -1.023 3.891"]}}, "run_times": ["r²SCAN relaxation of the perfect crystal in our DFT code (6 atoms): 41 s on 8 vCPUs (AMD EPYC).", "r²SCAN relaxations from several starts, without symmetry, in our DFT code, 3 runs (96 to 97 atoms): 7,418 to 12,198 s each on 16 vCPUs (Intel Xeon, Intel Xeon 6975P-C).", "r²SCAN search for lower electronic states in our DFT code, in which at least one calculation stopped for want of memory: 2,197 s on 16 vCPUs (Intel Xeon).", "r²SCAN search for lower electronic states in our DFT code (97 atoms): 48 s on one H100.", "PBEsol stresses of the perfect crystal, for its volume, in our DFT code (6 atoms): 52 s on 8 vCPUs (AMD EPYC).", "PBEsol search for lower electronic states in our DFT code, in which at least one calculation stopped for want of memory: 853 s on 16 vCPUs (Intel Xeon).", "PBEsol search for lower electronic states in our DFT code (97 atoms): 31 s on one H100.", "RPBE stresses of the perfect crystal, for its volume, in our DFT code (6 atoms): 54 s on 8 vCPUs (AMD EPYC).", "RPBE search for lower electronic states in our DFT code, 3 runs (96 to 97 atoms): 739 to 1,896 s each on 16 vCPUs (AMD EPYC 9755, Intel Xeon 6975P-C).", "r²SCAN relaxation in our DFT code, in which at least one calculation stopped for want of memory, 4 runs: 304 to 357 s each on 16 vCPUs (AMD EPYC 9755, Intel Xeon, Intel Xeon 6975P-C).", "r²SCAN relaxation in our DFT code, 4 runs (192 to 193 atoms): 27 to 80 s each on one H100.", "r²SCAN residual resistivity in our DFT code, 7 runs (96 to 193 atoms): 367 to 1,439 s each on 16 vCPUs (AMD EPYC 9755, Intel Xeon, Intel Xeon 6975P-C).", "PBEsol residual resistivity in our DFT code, 2 runs (192 to 193 atoms): 690 to 841 s each on 16 vCPUs (AMD EPYC, Intel Xeon).", "RPBE residual resistivity in our DFT code, 2 runs (192 to 193 atoms): 797 to 1,006 s each on 16 vCPUs (AMD EPYC, Intel Xeon).", "LAK stresses of the perfect crystal, for its volume, in our DFT code (6 atoms): 79 s on 8 vCPUs (AMD EPYC).", "LAK residual resistivity in our DFT code, in which at least one calculation stopped for want of memory, 3 runs: 84 to 944 s each on 16 vCPUs (AMD EPYC 9755, AMD EPYC 9R45, Intel Xeon 6975P-C).", "LAK residual resistivity in our DFT code, 3 runs (192 to 193 atoms): 32 to 41 s each on one H100.", "r²SCAN+SOC residual resistivity in our DFT code, in which at least one calculation stopped for want of memory, 3 runs: 3 to 87 s each on 16 vCPUs (AMD EPYC, AMD EPYC 9755, AMD EPYC 9R45).", "r²SCAN+SOC residual resistivity in our DFT code, 3 runs (96 to 97 atoms): 62 to 91 s each on one H100.", "r²SCAN single point on the perfect supercell in our DFT code, 2 runs (96 to 192 atoms): 45 to 100 s each on 16 vCPUs (AMD EPYC).", "PBEsol single point on the perfect supercell in our DFT code (192 atoms): 104 s on 16 vCPUs (AMD EPYC).", "RPBE single point on the perfect supercell in our DFT code (192 atoms): 92 s on 16 vCPUs (Intel Xeon).", "r²SCAN stresses of the perfect crystal, for its volume, in our DFT code (6 atoms): 52 s on 8 vCPUs (AMD EPYC).", "r²SCAN search for lower electronic states in our DFT code, 2 runs (96 atoms): 1,954 to 2,156 s each on 16 vCPUs (AMD EPYC 9755, Intel Xeon).", "PBEsol search for lower electronic states in our DFT code, 2 runs (96 atoms): 1,098 to 1,264 s each on 16 vCPUs (AMD EPYC 9755, Intel Xeon 6975P-C).", "r²SCAN residual resistivity in our DFT code, in which at least one calculation stopped for want of memory: 96 s on 16 vCPUs (AMD EPYC 9R45).", "r²SCAN residual resistivity in our DFT code (192 atoms): 47 s on one H100.", "PBEsol residual resistivity in our DFT code, in which at least one calculation stopped for want of memory: 84 s on 16 vCPUs (AMD EPYC 9R45).", "PBEsol residual resistivity in our DFT code (192 atoms): 38 s on one H100.", "RPBE residual resistivity in our DFT code, in which at least one calculation stopped for want of memory: 233 s on 16 vCPUs (AMD EPYC 9755).", "RPBE residual resistivity in our DFT code (192 atoms): 32 s on one H100."]}